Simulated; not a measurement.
{"material": "amorphous SiO₂/largely crystalline HfO₂ with an oxide layer of 75% Zr and 25% Hg", "family": "dipole layers between amorphous silica and largely crystalline hafnia", "design": {"dopant": "Zr", "codopant": "Hg", "share": 25}, "added_cations_1e14_per_cm2": {"Hg": 1.81, "Zr": 5.44}, "method": "Learned potentials made this structure. NEP89 quenched the two films, and PET-MAD relaxed them, and then, with every mass set to 25 u, melted the middle of the stack at 5000 K, held it at 3200 K for 4.5 ps, cooled it to 1400 K in 9 ps and then to 100 K, and relaxed it. r²SCAN at 500 eV (PAW, Γ point, dipole correction) then relaxed it for up to 12 steps, towards 0.12 eV/Å. Atoms tagged 0 stayed where the potentials put them, and those tagged 2 moved as one body. The undoped stacks' and crystalline oxides' values were calculated beforehand in the DFT code, with the same PAW files. A threshold shift is the vacuum step of a blank, which is the same stack with a layer of HfO₂, less this stack's.", "check_against_measurements": "This method missed its check: for six elements, differences between mean shifts were 0.32 V off, where 0.25 was allowed and predicting no change gives 0.44. That supports a large change's direction, and not its size. The other quantities are unchecked. No measured shift was compared for Hg. No measured shift was compared for Zr.", "limits": "There is no silicon channel, gate metal or fixed charge, and the layer was put at the interface by hand. The potentials have no explicit long-range electrostatics. PET-MAD's energies favour large dipoles more than r²SCAN's do, so it probably exaggerates differences between layers. The slab's free faces can set its gap. The melt's height is fixed by an assumed volume for each oxide, which the added thickness mostly repeats.", "note": "This is one small glass. Its step scatters from glass to glass by 0.6 to 1.2 V, depending on the layer, so only the mean of many is a prediction. A state's shares are as the DFT code divides it among the atoms, and another division would give other shares.", "zero_of_the_shifts": "The blank only adds HfO₂ to HfO₂, which should shift nothing, yet its vacuum step lies 0.26 ± 0.05 V from that of the stack with no layer, for an unknown cause. So the zero of these shifts is unsure by about that much, and those from the blank were mostly more negative than the measured ones.", "threshold_shift_of_all_cells_V": {"mean": -0.465, "standard_error": 0.078, "cells": 104, "mean_from_the_stack_with_no_layer": -0.166}, "r2SCAN": {"vacuum_step_hafnia_less_silica_eV": -0.566, "slab_gap_eV": 2.546, "highest_filled_state_shares": {"Si": 0.0, "O": 0.95, "Hf": 0.05, "Zr": 0.0, "Hg": 0.0}, "lowest_empty_state_shares": {"Si": 0.01, "O": 0.48, "Hf": 0.04, "Zr": 0.04, "Hg": 0.43}, "threshold_shift_V": -1.213, "largest_force_left_eV_per_angstrom": 0.745, "dopants": {"Hg": {"effective_coordination_number": 2.59, "oxygen_bond_angstrom": 2.136, "share_of_its_oxygens_on_Si": 0.17, "share_of_its_oxygens_on_Hf": 0.67}, "Zr": {"effective_coordination_number": 5.23, "oxygen_bond_angstrom": 2.07, "share_of_its_oxygens_on_Si": 0.23, "share_of_its_oxygens_on_Hf": 0.62}}, "Si_O_Si_bridges": 45, "oxygens_on_one_Si": 7, "O_O_bonds": 0}, "structure_from_the_learned_potentials": {"cell_angstrom": [10.5, 10.5, 29.0], "elements": "Si O O Si O O O O O O O O O O Si O O O O Si O Si O Si O O O Si O O Si O Si Si O O O O O Si O O Si Si Si Si Si O O O O O O Si Si O O O Si Si Si Si O O O O O O Si Si O O O O O Hf O O Hf Hf O O O Hf Hf O Hf O Hf O O Hf O O O O O O O O O O Hf Hf O Hf O Hf Hf Hf O O Hf O O O O O O O O Hf O O O O O O Hf O O Hf O Hf Hf O Hf O Hf Hf Hf O O O Zr O Zr O Hg O O Zr Zr O Hg O Zr O O O O O O O O Zr", "tags": "0110000011001011011111110101001001100110111010111110011011000011000001101222211212122212221112222212212111211111211122111211212112221111222121221111111111111111111111", "positions_angstrom": [[5.218, 5.362, 7.846], [2.047, 6.116, 10.384], [7.926, 2.718, 13.125], [4.324, 3.213, 5.957], [1.137, 1.319, 5.773], [6.629, 0.207, 5.976], [0.399, 10.289, 7.927], [4.559, 6.758, 7.287], [2.912, 3.605, 9.72], [2.6, 8.162, 11.789], [2.836, 3.386, 5.315], [2.194, 7.564, 6.503], [0.964, 8.5, 9.831], [7.838, 1.337, 8.093], [2.094, 2.352, 9.133], [8.649, 3.752, 9.187], [4.456, 1.588, 6.086], [7.609, 6.484, 8.907], [7.844, 7.659, 11.379], [9.326, 2.598, 13.91], [5.152, 5.426, 9.442], [3.959, 10.222, 9.12], [4.334, 9.916, 10.688], [7.072, 1.929, 12.021], [0.028, 6.51, 5.355], [5.686, 2.83, 11.766], [10.154, 7.907, 7.508], [1.373, 7.448, 11.016], [5.563, 3.87, 5.081], [4.366, 4.037, 7.38], [1.194, 2.48, 11.823], [4.326, 9.26, 6.134], [7.028, 4.199, 5.783], [8.807, 5.305, 8.814], [0.162, 7.28, 12.083], [3.38, 8.829, 8.499], [7.637, 2.713, 5.991], [8.939, 8.884, 9.472], [9.224, 1.421, 15.026], [1.472, 2.885, 6.052], [5.211, 7.639, 11.883], [9.678, 6.208, 9.901], [8.501, 7.389, 9.937], [0.607, 7.782, 6.185], [2.646, 4.699, 10.892], [0.201, 0.11, 6.306], [5.521, 4.341, 10.716], [6.587, 5.331, 11.572], [0.912, 2.072, 10.237], [7.23, 3.812, 16.481], [5.737, 9.711, 18.101], [1.792, 2.91, 7.643], [9.182, 0.542, 5.994], [6.604, 6.844, 12.174], [7.612, 2.486, 9.289], [9.522, 5.233, 7.404], [7.942, 1.713, 10.668], [2.947, 0.974, 9.069], [10.381, 8.952, 8.74], [7.81, 1.194, 6.491], [5.103, 0.162, 6.527], [3.623, 8.076, 7.074], [1.443, 4.098, 11.817], [6.198, 3.261, 9.475], [5.194, 0.178, 8.135], [0.514, 9.245, 5.47], [6.644, 5.122, 7.078], [0.252, 3.848, 5.579], [9.777, 5.136, 5.817], [4.07, 8.777, 11.91], [4.103, 4.72, 11.57], [8.309, 4.967, 5.095], [9.889, 1.58, 18.219], [5.491, 8.439, 22.094], [5.492, 5.72, 21.91], [1.994, 6.975, 23.491], [1.993, 5.721, 21.91], [3.732, 3.06, 16.697], [6.916, 3.383, 18.501], [5.489, 1.719, 23.483], [7.306, 9.757, 20.293], [3.739, 0.426, 23.848], [3.948, 9.858, 20.061], [7.24, 9.557, 22.38], [0.241, 4.312, 22.397], [1.988, 3.194, 22.101], [3.872, 8.576, 18.464], [7.238, 2.867, 23.917], [8.988, 1.719, 23.486], [8.991, 3.198, 22.105], [10.352, 9.142, 14.328], [2.713, 2.363, 15.195], [7.168, 4.511, 20.257], [7.24, 8.121, 23.914], [1.984, 0.471, 21.896], [8.995, 5.726, 21.916], [8.988, 0.472, 21.897], [1.993, 8.441, 22.093], [3.776, 7.15, 20.093], [0.238, 2.866, 23.919], [5.489, 0.468, 21.896], [5.131, 2.133, 18.931], [3.741, 4.309, 22.39], [0.07, 8.416, 18.601], [0.186, 4.471, 20.194], [3.549, 3.369, 18.651], [3.742, 8.123, 23.912], [2.022, 6.131, 19.854], [0.001, 0.852, 16.371], [1.767, 8.994, 15.228], [7.282, 6.911, 16.469], [3.742, 4.595, 20.336], [5.492, 6.973, 23.492], [4.01, 9.684, 13.242], [2.147, 4.898, 18.302], [7.466, 1.717, 19.5], [7.238, 0.425, 23.852], [3.744, 5.678, 23.865], [5.281, 7.228, 18.138], [4.516, 1.953, 14.409], [5.359, 4.64, 18.331], [3.742, 9.558, 22.376], [7.259, 7.005, 19.754], [9.198, 6.974, 18.063], [7.242, 5.678, 23.87], [0.159, 7.001, 20.118], [8.992, 8.444, 22.102], [0.076, 9.714, 20.146], [8.967, 0.395, 19.673], [5.491, 3.194, 22.098], [0.249, 5.679, 23.873], [1.988, 1.719, 23.484], [8.796, 9.583, 18.108], [5.674, 0.396, 19.731], [5.428, 5.973, 19.814], [3.463, 8.736, 16.396], [0.243, 9.56, 22.378], [0.236, 0.425, 23.853], [8.994, 6.976, 23.498], [8.999, 5.79, 19.805], [7.24, 4.312, 22.395], [0.987, 2.564, 16.446], [3.739, 2.867, 23.914], [0.246, 8.122, 23.912], [7.213, 8.121, 18.029], [1.921, 2.382, 19.026], [4.472, 1.124, 12.699], [2.246, 4.049, 14.381], [5.292, 4.429, 15.443], [0.721, 9.44, 16.898], [8.81, 4.346, 18.32], [9.268, 7.8, 13.435], [0.864, 5.303, 14.948], [1.973, 7.756, 18.493], [4.406, 6.86, 15.566], [2.546, 1.745, 12.337], [8.589, 5.393, 16.343], [1.857, 7.035, 14.802], [1.748, 0.551, 15.131], [9.639, 4.036, 14.563], [10.466, 2.168, 12.812], [7.225, 7.097, 13.626], [6.435, 0.559, 12.535], [9.589, 6.492, 14.822], [0.148, 5.075, 16.779], [0.461, 3.509, 18.282]]}, "structure_after_r2SCAN": {"cell_angstrom": [10.5, 10.5, 29.0], "elements": "Si O O Si O O O O O O O O O O Si O O O O Si O Si O Si O O O Si O O Si O Si Si O O O O O Si O O Si Si Si Si Si O O O O O O Si Si O O O Si Si Si Si O O O O O O Si Si O O O O O Hf O O Hf Hf O O O Hf Hf O Hf O Hf O O Hf O O O O O O O O O O Hf Hf O Hf O Hf Hf Hf O O Hf O O O O O O O O Hf O O O O O O Hf O O Hf O Hf Hf O Hf O Hf Hf Hf O O O Zr O Zr O Hg O O Zr Zr O Hg O Zr O O O O O O O O Zr", "tags": "0110000011001011011111110101001001100110111010111110011011000011000001101222211212122212221112222212212111211111211122111211212112221111222121221111111111111111111111", "positions_angstrom": [[5.218, 5.362, 7.846], [2.08, 6.041, 10.309], [8.069, 2.57, 13.241], [4.324, 3.213, 5.957], [1.137, 1.319, 5.773], [6.629, 0.207, 5.976], [0.399, 10.289, 7.927], [4.559, 6.758, 7.287], [2.962, 3.564, 9.714], [2.717, 8.091, 11.615], [2.836, 3.386, 5.315], [2.194, 7.564, 6.503], [1.014, 8.469, 9.759], [7.838, 1.337, 8.093], [2.127, 2.332, 9.118], [8.577, 3.784, 9.177], [4.456, 1.588, 6.086], [7.636, 6.521, 8.959], [7.969, 7.572, 11.494], [9.519, 2.458, 13.978], [5.213, 5.387, 9.441], [3.974, 10.21, 9.106], [4.408, 9.908, 10.682], [7.216, 1.892, 12.062], [0.028, 6.51, 5.355], [5.815, 2.784, 11.87], [10.154, 7.907, 7.508], [1.447, 7.409, 10.907], [5.563, 3.87, 5.081], [4.366, 4.037, 7.38], [1.312, 2.44, 11.843], [4.326, 9.26, 6.134], [7.028, 4.199, 5.783], [8.808, 5.322, 8.808], [0.295, 7.327, 12.036], [3.38, 8.829, 8.499], [7.637, 2.713, 5.991], [8.983, 8.873, 9.554], [9.448, 1.27, 15.067], [1.472, 2.885, 6.052], [5.327, 7.588, 11.779], [9.724, 6.179, 9.907], [8.565, 7.366, 10.002], [0.607, 7.782, 6.185], [2.708, 4.662, 10.873], [0.201, 0.11, 6.306], [5.572, 4.279, 10.699], [6.673, 5.254, 11.541], [0.996, 2.032, 10.273], [7.853, 3.532, 16.311], [6.355, 9.484, 17.895], [1.792, 2.91, 7.643], [9.182, 0.542, 5.994], [6.668, 6.754, 12.144], [7.62, 2.469, 9.297], [9.522, 5.233, 7.404], [8.055, 1.759, 10.685], [2.96, 0.947, 9.072], [10.381, 8.952, 8.74], [7.81, 1.194, 6.491], [5.103, 0.162, 6.527], [3.623, 8.076, 7.074], [1.509, 4.072, 11.824], [6.157, 3.142, 9.518], [5.194, 0.178, 8.135], [0.514, 9.245, 5.47], [6.644, 5.122, 7.078], [0.252, 3.848, 5.579], [9.777, 5.136, 5.817], [4.156, 8.681, 11.826], [4.165, 4.657, 11.557], [8.309, 4.967, 5.095], [10.427, 1.393, 18.123], [6.131, 8.107, 21.908], [6.132, 5.388, 21.723], [2.635, 6.642, 23.305], [2.634, 5.388, 21.723], [4.038, 2.921, 16.386], [7.587, 3.078, 18.421], [6.129, 1.386, 23.296], [7.952, 9.401, 19.985], [4.38, 0.094, 23.661], [4.588, 9.569, 19.877], [7.88, 9.224, 22.193], [0.882, 3.979, 22.211], [2.629, 2.862, 21.914], [4.487, 8.279, 18.337], [7.878, 2.534, 23.731], [9.628, 1.387, 23.299], [9.631, 2.865, 21.918], [10.561, 9.073, 14.479], [2.835, 2.215, 14.908], [7.816, 4.206, 20.077], [7.88, 7.788, 23.727], [2.625, 0.138, 21.71], [9.635, 5.393, 21.729], [9.628, 0.14, 21.71], [2.633, 8.109, 21.907], [4.403, 6.85, 19.921], [0.879, 2.533, 23.732], [6.13, 0.136, 21.709], [5.761, 1.832, 18.582], [4.381, 3.976, 22.203], [0.741, 8.161, 18.387], [0.794, 4.166, 19.988], [4.152, 3.098, 18.43], [4.383, 7.79, 23.726], [2.652, 5.832, 19.693], [0.339, 0.487, 16.251], [2.453, 8.886, 15.032], [7.864, 6.814, 16.334], [4.377, 4.267, 20.116], [6.132, 6.64, 23.306], [4.068, 9.507, 13.221], [2.732, 4.617, 18.119], [8.031, 1.44, 19.502], [7.878, 0.092, 23.666], [4.384, 5.345, 23.678], [5.97, 7.008, 18.04], [4.703, 1.509, 14.378], [6.031, 4.344, 18.137], [4.382, 9.225, 22.189], [7.898, 6.702, 19.677], [9.766, 6.795, 17.924], [7.882, 5.345, 23.683], [0.812, 6.721, 19.909], [9.632, 8.111, 21.915], [0.69, 9.426, 19.935], [9.615, 0.157, 19.524], [6.132, 2.861, 21.912], [0.889, 5.346, 23.686], [2.628, 1.386, 23.298], [9.517, 9.457, 17.8], [6.292, 0.143, 19.543], [6.058, 5.672, 19.646], [4.155, 8.494, 16.143], [0.883, 9.227, 22.191], [0.876, 0.092, 23.666], [9.634, 6.644, 23.312], [9.654, 5.535, 19.656], [7.881, 3.979, 22.208], [1.303, 2.284, 16.231], [4.379, 2.534, 23.727], [0.886, 7.79, 23.725], [7.863, 7.977, 18.094], [2.547, 2.08, 18.709], [4.643, 0.994, 12.562], [2.61, 4.001, 14.199], [5.956, 3.238, 15.637], [1.505, 9.264, 16.798], [9.425, 4.132, 18.104], [9.541, 7.853, 13.483], [1.266, 5.32, 14.613], [2.63, 7.438, 18.283], [5.88, 7.584, 15.267], [2.7, 1.768, 12.406], [9.154, 5.204, 16.232], [2.196, 7.043, 14.382], [1.983, 0.36, 14.839], [9.953, 3.925, 14.498], [10.607, 2.039, 12.819], [7.132, 6.926, 13.686], [6.589, 0.467, 12.457], [9.88, 6.365, 14.628], [0.74, 4.973, 16.49], [1.072, 3.278, 18.061]]}, "run_times": ["melt and quench of 2 cells with the learned potential PET-MAD, 64 runs (166 atoms): 2,075 to 6,027 s each on 4 vCPUs (AMD EPYC, Intel Xeon).", "r²SCAN relaxation, 120 runs (166 atoms): 161 to 1,134 s each on 16 vCPUs (AMD EPYC, Intel Xeon).", "HSE06 single point, 3 runs (166 atoms): 475 to 554 s each on 16 vCPUs (AMD EPYC)."]}